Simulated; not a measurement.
{"fragment": "Al(acac)Cl", "formula": "AlC5H7O2Cl", "abbreviations": {"acac": "acetylacetonate, C5H7O2"}, "face": "NiAl(100)", "about": "Part of a network of reactions for the thermal atomic layer deposition of NiAl on itself. The slab was cut from the crystal at rev-vdW-DF2's lattice (a = 2.881 Å), and is 8.6 Å thick, with its lowest 57% of atoms held and Al outermost. In rev-vdW-DF2 its surface energy is 26% above that of the lowest face that was tried, (110), at chemical potentials midway between those of the film's equilibria with its two neighbouring solids. In rev-vdW-DF2's tests of this slab with Cl, CO and an adatom, a finer k-mesh than the energies' moved an energy of adsorption by up to 0.02 eV (1.4%), a wider cell (where the site was the same) by 0.007 eV (0.4%), and more held layers by 0.03 eV (1.9%), where the percentages are of those energies' mean size.", "method": "Plane-wave PAW DFT. rev-vdW-DF2 made the structures and vibrations, from starts that learned potentials proposed, and r²SCAN+rVV10, optB88-vdW and RPBE are single points on those structures. optB88-vdW is close kin to rev-vdW-DF2, so their agreement shows little, and RPBE has no dispersion, so it binds large fragments too weakly. A star marks what is adsorbed. Each fragment is alone in its cell on a clean face, where a film that grows is crowded and rough. Energies are electronic, with no zero-point energy unless they say so. The slab is Al48Ni36, with its lowest 48 atoms held, in a cell of 1.00 nm² by 25 Å, with a dipole correction. Its k-mesh is 2×2 shifted for structures and 3×3 shifted for energies, which are extrapolated from a Gaussian smearing of 0.2 eV. Each energy had a search for lower electronic states. rev-vdW-DF2's also tested for a magnet, and the other methods have spin only where it found one. Free molecules and solids were relaxed in rev-vdW-DF2 too, in cells and meshes of their own, and each method has one cutoff for them and the slab. Atoms count as bonded within 1.22 times the sum of their covalent radii plus 0.1 Å, and hollows of different stacking aren't told apart. Wavenumbers are with the slab held still, so by the reduced mass the stretch of a bond to one of its atoms is too low, by up to about half where that atom is much the lighter.", "search": "The learned potential PET-MAD relaxed 112 starts, which were made by docking it at random sites. It then tried 96 changes to the lowest. Another learned potential relaxed 144 more starts. DFT relaxed 5 of the proposed structures.", "known_errors": ["Against 9 binding energies of H, O and small molecules on Ru, Rh and Ir, derived from measurements, the mean absolute error was 0.33 eV (29% of the mean size) in rev-vdW-DF2, 0.49 (43%) in r²SCAN+rVV10, 0.33 (29%) in optB88-vdW and 0.29 (25%) in RPBE. In rev-vdW-DF2, all of them were too strong. RPBE's error is mostly that of NH₃ and two alkanes, which it binds too weakly or not at all. In rev-vdW-DF2, 7 differences between them of over 0.2 eV (0.61 on average) were 25% off, and 100% had the right sign. So rev-vdW-DF2 missed our pass mark (0.2 eV and 25%, with differences under 50% off and 85% right in sign). Trends between faces are barely tested. No measured case had a halogen, a precursor or a large ligand, or was on Mo or a compound.", "In all 26 whole reactions that were checked against tabulated enthalpies (of metal halides, carbonyls and RuO₄), all four methods put the way from the gaseous precursor to the film too far uphill, by a mean 1.6 to 1.9 eV a molecule (47% to 57% of the mean size). Their spread doesn't show this error, and how it's shared among the steps is unknown.", "A random 75 early fragments were searched again, about three times as hard and from another seed. In rev-vdW-DF2 that found a state over 0.1 eV lower (3% of a mean formation energy) in 6 of them, by at most 0.8 eV. The larger ones among them had had about 50 to 65 starts on PET-MAD, where later ones have 112."], "first_starts_that_became_something_else_on_PET-MAD": {"Al(acac)* + Cl*": 14, "AlO(CH3CCHC(CH3)O)Cl*": 1, "AlO(CH3CCHC(CH3)O)* + Cl*": 1}, "formation_energy_eV": {"reaction": "Al(solid) + 5 CH4(g) + 2 H2O(g) + HCl(g) → Al(acac)Cl* + 9 H2(g)", "rev-vdW-DF2": -0.62, "r²SCAN+rVV10": -0.34, "optB88-vdW": -1.17, "RPBE": 2.12, "range": "3.29 eV, 310% of their mean size (0.83 eV without RPBE)", "signs": "differ, but only by RPBE's"}, "in_rev-vdW-DF2": {"bonded": "C to 1 Al (×2); O to 1 Al (×2)", "bonds_to_the_slab_Å": {"C6–Al(s)": [2.07], "O7–Al(s)": [1.83], "C10–Al(s)": [2.07], "O15–Al(s)": [1.83]}, "own_bonds_Å": {"Al1–C6": 2.45, "C2–C6": 1.51, "Al1–O7": 1.82, "C6–O7": 1.62, "Al1–C8": 1.98, "C6–C8": 1.52, "Al1–C10": 2.45, "C8–C10": 1.52, "C10–C11": 1.51, "Al1–O15": 1.82, "C10–O15": 1.62, "Al1–Cl16": 2.11}, "bader_charge_e": -2.41, "bader_charges_e": {"Al1": 2.37, "C2": 0.02, "C6": -0.31, "O7": -1.4, "C8": -0.56, "C10": -0.31, "C11": 0.02, "O15": -1.4, "Cl16": -0.83}, "work_function_eV": {"clean": 4.22, "with_it": 4.29}, "largest_move_of_a_slab_atom_Å": 0.14, "poses_and_their_eV_above_it_on_the_structures_mesh": [["C to 1 Al (×2); O to 1 Al (×2)", 0.0], ["Al to 3 Al; O to 1 Al (×2); C to 1 Al", 0.13], ["Al to 3 Al; C to 1 Al; O to 1 Al (×2)", 0.14], ["Al to 3 Al; O to 1 Al (×2); C to 1 Al", 0.14], ["Al to 4 Al; C to 1 Al; O to 1 Al (×2); Cl to 1 Al", 0.52]], "structure_Å": "Al1 0.00 0.00 2.91; C2 -0.84 3.21 2.91; H3 -1.03 2.76 3.90; H4 -0.27 4.14 3.06; H5 -1.82 3.48 2.48; C6 -0.06 2.28 2.01; O7 -1.04 1.01 1.79; C8 1.10 1.65 2.76; H9 1.53 2.30 3.53; C10 2.13 0.82 2.01; C11 3.29 0.46 2.91; H12 2.94 0.12 3.90; H13 3.91 -0.34 2.48; H14 3.93 1.35 3.06; O15 1.33 -0.57 1.80; Cl16 -0.98 -1.47 4.07; Al(s) 0.24 2.96 0.08; Al(s) -1.36 0.65 0.03; Al(s) 2.64 1.36 0.08; Al(s) 1.12 -1.01 0.03"}, "run_times": ["a search for a fragment's poses with the learned potential PET-MAD (100 atoms): 714 s on 16 vCPUs (AMD EPYC).", "relaxations with a learned potential, and not DFT (100 atoms): 10 s on one shared H100.", "rev-vdW-DF2 relaxation of a slab, 6 runs (84 to 100 atoms): 53 to 110 s each on 16 vCPUs (AMD EPYC, Intel Xeon).", "rev-vdW-DF2 single point on a slab, with a search for lower electronic states, 3 runs (84 to 100 atoms): 25 to 526 s each on 16 vCPUs (AMD EPYC, Intel Xeon).", "r²SCAN+rVV10 single point on a slab, with a search for lower electronic states, 2 runs (84 to 100 atoms): 214 to 429 s each on 16 vCPUs (Intel Xeon).", "optB88-vdW single point on a slab, with a search for lower electronic states, 2 runs (84 to 100 atoms): 37 to 62 s each on 16 vCPUs (AMD EPYC, Intel Xeon).", "RPBE single point on a slab, with a search for lower electronic states, 2 runs (84 to 100 atoms): 56 to 58 s each on 16 vCPUs (Intel Xeon).", "rev-vdW-DF2 force constants of an adsorbate by finite differences in the DFT code, 3 runs (100 atoms): 562 to 1,802 s each on 16 vCPUs (Intel Xeon)."]}